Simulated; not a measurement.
{"material": "amorphous Hf₇₀Al₃₀ oxynitride with 32% N", "nominal_atomic_percent": {"Al": 11.56, "Hf": 26.98, "N": 19.67, "O": 41.79}, "how_its_cells_were_made": "The learned potential PET-MAD-S 1.6 cooled 6 melts of about 100 atoms (starting temperature 4000 to 4500 K) at 87 to 99 K/ps, with its pressure corrected to DFT's, to 45% of their starting temperature, and then to 300 K in a few ps. VASP, in r²SCAN+rVV10 without spin, then relaxed each glass's atoms and volume at 0 K. Springs kept the hot anions from pairing. So fast a quench leaves more disorder than a real glass has, and the composition may really crystallise or unmix.", "cell": "Number 1 of 6. One cell's values scatter about the glass's.", "atoms_in_the_cell": {"Al": 12, "Hf": 27, "N": 20, "O": 42}, "structure": {"method": "A learned potential's quench, last relaxed in r²SCAN+rVV10 by our DFT code.", "cubic_cell_side_angstrom": 10.718, "positions_angstrom": {"Al": [[9.76, 3.33, 10.61], [5.59, 8.84, 8.53], [2.96, 2.76, 6.85], [7.16, 4.53, 8.61], [1.93, 1.7, 9.82], [10.44, 6.86, 1.54], [1.71, 5.37, 5.29], [9.78, 4.31, 6.72], [10.03, 4.12, 3.55], [8.76, 1.6, 8.57], [3.74, 5.65, 2.84], [5.78, 8.14, 5.52]], "Hf": [[10.35, 9.75, 3.63], [3.8, 5.94, 7.26], [7.39, 6.79, 0.24], [10.17, 6.5, 9.23], [6.98, 2.84, 0.43], [8.32, 1.74, 3.45], [6.52, 4.84, 3.85], [2.55, 7.61, 9.83], [3.49, 10.63, 6.84], [4.22, 2.59, 1.9], [10.37, 1.03, 1.17], [8.03, 10.14, 6.1], [2.71, 10.41, 1.46], [10.71, 9.95, 9.23], [6.31, 2.35, 6.44], [7.43, 10.21, 0.51], [4.67, 5.11, 10.21], [8.0, 6.79, 6.74], [4.95, 8.32, 1.67], [0.15, 0.94, 6.56], [0.26, 8.12, 6.58], [2.89, 8.23, 4.87], [1.78, 1.78, 3.78], [1.43, 4.55, 0.94], [4.75, 1.68, 9.24], [5.3, 0.03, 3.85], [7.9, 7.61, 3.45]], "N": [[0.99, 0.18, 2.73], [6.86, 1.02, 4.83], [10.05, 6.23, 7.17], [6.75, 8.5, 7.07], [8.84, 2.58, 1.33], [3.62, 1.06, 3.16], [9.16, 0.35, 10.1], [2.0, 1.48, 5.81], [9.86, 9.91, 7.32], [9.97, 2.54, 7.32], [7.04, 6.49, 4.96], [4.47, 9.63, 5.44], [3.42, 8.79, 0.42], [0.76, 8.06, 8.82], [0.71, 2.58, 0.18], [4.9, 3.24, 0.09], [3.34, 1.18, 0.21], [2.88, 4.43, 6.27], [9.54, 0.43, 4.89], [4.5, 1.74, 6.91]], "O": [[0.05, 4.62, 5.11], [5.89, 3.93, 5.43], [7.59, 0.87, 7.46], [7.2, 8.34, 1.64], [6.74, 9.09, 4.26], [10.52, 2.45, 3.33], [10.52, 4.84, 10.21], [9.81, 7.91, 2.77], [5.07, 6.79, 3.0], [8.45, 3.13, 9.46], [8.81, 10.67, 2.24], [4.42, 7.03, 5.68], [5.7, 10.26, 1.87], [6.25, 2.95, 8.48], [8.34, 3.76, 3.97], [10.64, 5.18, 2.24], [0.87, 8.55, 4.59], [8.0, 4.59, 7.02], [6.46, 1.02, 10.39], [5.37, 6.81, 0.29], [1.16, 6.7, 0.54], [1.26, 0.6, 8.51], [6.36, 2.28, 2.33], [2.4, 6.18, 3.83], [2.0, 9.35, 6.55], [4.73, 4.24, 3.04], [9.37, 7.39, 0.22], [1.91, 6.84, 6.3], [5.5, 5.39, 8.27], [6.71, 8.82, 9.96], [0.96, 10.34, 0.28], [8.05, 6.38, 8.94], [2.26, 3.38, 2.46], [9.04, 8.21, 5.42], [4.07, 7.84, 8.42], [7.7, 5.93, 2.23], [2.92, 5.64, 9.23], [2.9, 2.66, 8.68], [3.29, 5.37, 1.12], [3.54, 9.02, 3.04], [6.9, 4.82, 10.47], [4.68, 10.39, 8.53]]}}, "density": {"method": "The volume that VASP's r²SCAN+rVV10 gave after the learned potential's quench.", "known_error": "It was 4% from the measured density (root mean square) in 45 oxide glasses and dense films.", "g_per_cm3": 8.22}, "thermal_conductivity": {"method": "Calculated by the harmonic theory of Allen and Feldman, in r²SCAN+rVV10 without spin, by our plane-wave PAW DFT code. That relaxed the cell's atoms again at its volume, to 0.003 eV/Å, and found its force constants by perturbation theory, at 500 eV and Γ. They were interpolated to 4×4×4 wavevectors, with the long-ranged forces of the Born charges. A mode's diffusivity sums its couplings to the others by the heat flux, and we gave that sum's delta function a Gaussian's standard deviation of 1.2 meV, which is four spacings of the lower half of the modes. The modes have Bose–Einstein statistics, and the structure is frozen at every temperature. Anharmonicity, the long free paths of sound waves, any electrons' heat and a film's interfaces are left out.", "known_error": "It usually reads low, and it failed its check on films. For about 55 bulk oxide glasses at room temperature, it gave a median 0.8 of the measured value, and 0.65 to 1.1 for eight in ten. About a quarter of those were measured as diffusivities, which we multiplied by our own heat capacities. For 19 oxide and nitride films the median was 0.8 too, but that range was 0.5 to 1.6, and it predicted the changes between one laboratory's films no better than assuming none. In–Zn and In–Ga–Zn oxides read 0.45 to 0.75, and no oxide of Hf or Zr could be checked. Other temperatures are nearly unchecked, and the cold values can be much lower still, as Si₃N₄'s was at 100 K.", "at_300_k_w_per_m_k": 0.817, "along_x_y_and_z_at_300_k_w_per_m_k": [0.846, 0.782, 0.822], "by_temperature_w_per_m_k": {"100 K": 0.384, "150 K": 0.535, "200 K": 0.656, "250 K": 0.748, "300 K": 0.817, "400 K": 0.905, "500 K": 0.955, "600 K": 0.986}}, "dielectric_response": {"method": "Perturbation theory in r²SCAN+rVV10 by our DFT code, on a shifted 2×2×2 mesh, with the ions' part from the harmonic modes at Γ. One soft mode can dominate that part in a cell.", "known_error": "These weren't themselves checked against measurements. In 356 oxide cells both constants were a median 2% above those of a method in VASP, whose static constant erred by about 25% against measured oxides. That one was 1.6 to 1.8 times too high for five of nine films with much La or Zr, and only 0.4 to 0.6 of the four highest measured constants, those of Nb₂O₅, SrTa₂O₆, LaLuO₃ and a bismuth borate.", "electronic_dielectric_constant": 4.85, "static_dielectric_constant": 17.8, "mean_born_charges_e": {"Al": 2.93, "Hf": 4.71, "N": -3.01, "O": -2.43}}, "run_times": ["r²SCAN+rVV10 relaxation, perturbation theory with a field and Allen–Feldman sums in our DFT code (101 atoms): 820 s on 16 vCPUs (AMD EPYC)."]}